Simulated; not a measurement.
{"material": "amorphous SiO₂/largely crystalline HfO₂ with an oxide layer of 50% Po and 50% Th", "family": "dipole layers between amorphous silica and largely crystalline hafnia", "design": {"dopant": "Th", "codopant": "Po", "share": 50}, "added_cations_1e14_per_cm2": {"Po": 3.63, "Th": 3.63}, "method": "Learned potentials made this structure. NEP89 quenched the two films, and PET-MAD relaxed them, and then, with every mass set to 25 u, melted the middle of the stack at 5000 K, held it at 3200 K for 4.5 ps, cooled it to 1400 K in 9 ps and then to 100 K, and relaxed it. r²SCAN at 500 eV (PAW, Γ point, dipole correction) then relaxed it for up to 12 steps, towards 0.12 eV/Å. Atoms tagged 0 stayed where the potentials put them, and those tagged 2 moved as one body. The undoped stacks' and crystalline oxides' values were calculated beforehand in the DFT code, with the same PAW files. A threshold shift is the vacuum step of a blank, which is the same stack with a layer of HfO₂, less this stack's.", "check_against_measurements": "This method missed its check: for six elements, differences between mean shifts were 0.32 V off, where 0.25 was allowed and predicting no change gives 0.44. That supports a large change's direction, and not its size. The other quantities are unchecked. No measured shift was compared for Po. No measured shift was compared for Th.", "limits": "There is no silicon channel, gate metal or fixed charge, and the layer was put at the interface by hand. The potentials have no explicit long-range electrostatics. PET-MAD's energies favour large dipoles more than r²SCAN's do, so it probably exaggerates differences between layers. The slab's free faces can set its gap. The melt's height is fixed by an assumed volume for each oxide, which the added thickness mostly repeats.", "note": "This is one small glass. Its step scatters from glass to glass by 0.6 to 1.2 V, depending on the layer, so only the mean of many is a prediction. A state's shares are as the DFT code divides it among the atoms, and another division would give other shares.", "zero_of_the_shifts": "The blank only adds HfO₂ to HfO₂, which should shift nothing, yet its vacuum step lies 0.26 ± 0.05 V from that of the stack with no layer, for an unknown cause. So the zero of these shifts is unsure by about that much, and those from the blank were mostly more negative than the measured ones.", "threshold_shift_of_all_cells_V": {"mean": -0.834, "standard_error": 0.07, "cells": 127, "mean_from_the_stack_with_no_layer": -0.569}, "r2SCAN": {"vacuum_step_hafnia_less_silica_eV": -0.704, "slab_gap_eV": 2.809, "highest_filled_state_shares": {"O": 0.95, "Si": 0.0, "Hf": 0.03, "Th": 0.01, "Po": 0.0}, "lowest_empty_state_shares": {"O": 0.48, "Si": 0.02, "Hf": 0.02, "Th": 0.01, "Po": 0.48}, "threshold_shift_V": -0.923, "largest_force_left_eV_per_angstrom": 0.115, "dopants": {"Po": {"effective_coordination_number": 3.86, "oxygen_bond_angstrom": 2.091, "share_of_its_oxygens_on_Si": 0.43, "share_of_its_oxygens_on_Hf": 0.43}, "Th": {"effective_coordination_number": 5.49, "oxygen_bond_angstrom": 2.323, "share_of_its_oxygens_on_Si": 0.41, "share_of_its_oxygens_on_Hf": 0.59}}, "Si_O_Si_bridges": 38, "oxygens_on_one_Si": 20, "O_O_bonds": 0}, "structure_from_the_learned_potentials": {"cell_angstrom": [10.5, 10.5, 30.0], "elements": "O O O Si O Si Si Si O O O O O O Si O Si Si O O O O O O Si O Si O O Si Si Si O Si O O O Si Si O O O O O O O O Si O O O Si O Si O O O O O O Si O Si O Si O Si O Si O Si O O O O O O O Hf O O O O O O Hf Hf Hf O Hf O Hf O O Hf O O O O O O O O O O Hf O O Hf O O O O Hf O Hf Hf O O O O Hf O Hf O O Hf O O O Hf Hf O O Hf Hf Hf Hf O Hf Hf O O Hf O O Th O Th O O O Po Th Th Po Po O Po O O O O O O O O O", "tags": "101000111111111001111000110001010101111100111011101011100000001001110000112112112122122211111222121211211222112211112222212112211111212222212221111111111111111111111111", "positions_angstrom": [[1.856, 6.037, 18.901], [4.009, 0.845, 6.054], [4.43, 2.854, 13.314], [4.506, 9.771, 6.169], [3.148, 3.468, 6.522], [2.521, 4.906, 7.118], [3.434, 4.866, 10.031], [9.069, 2.024, 10.101], [10.204, 2.332, 19.187], [2.324, 5.722, 10.848], [10.142, 10.054, 12.433], [1.15, 6.74, 12.779], [8.414, 7.101, 19.484], [10.097, 5.504, 10.826], [8.749, 9.925, 11.62], [4.399, 2.02, 8.414], [7.486, 9.611, 6.361], [4.238, 2.118, 10.018], [1.914, 4.179, 13.979], [3.618, 0.783, 10.687], [7.508, 5.856, 10.193], [7.993, 0.663, 6.219], [10.472, 0.589, 6.604], [8.596, 8.468, 5.946], [3.295, 6.007, 18.062], [0.087, 2.191, 10.614], [9.773, 7.464, 6.502], [3.448, 8.718, 5.458], [9.188, 4.302, 8.632], [4.564, 10.082, 11.269], [3.411, 1.947, 7.117], [8.772, 4.869, 10.105], [0.634, 7.739, 5.613], [8.965, 9.7, 16.56], [2.069, 1.305, 7.775], [1.49, 9.438, 14.16], [8.41, 5.083, 15.731], [0.872, 6.466, 11.245], [6.864, 4.999, 15.13], [8.308, 0.889, 11.01], [2.666, 6.396, 6.41], [0.243, 10.16, 9.0], [8.969, 8.885, 10.382], [3.146, 3.308, 10.36], [6.152, 3.626, 15.754], [9.349, 5.873, 6.43], [5.701, 9.805, 10.115], [0.204, 10.377, 13.914], [0.831, 7.804, 10.326], [8.902, 1.745, 8.498], [5.653, 2.466, 10.659], [9.834, 4.478, 7.143], [4.916, 5.265, 10.508], [6.504, 10.158, 13.671], [8.318, 3.4, 10.723], [1.863, 9.152, 7.298], [10.144, 7.732, 8.079], [6.03, 9.548, 5.588], [9.42, 3.087, 6.338], [0.948, 4.583, 7.292], [9.185, 1.55, 6.898], [3.348, 5.159, 8.475], [6.011, 6.513, 10.446], [7.209, 9.273, 7.924], [2.166, 7.961, 6.184], [7.667, 9.516, 12.718], [10.285, 8.645, 9.434], [6.896, 1.116, 14.352], [1.078, 0.036, 7.66], [4.611, 9.432, 7.767], [5.838, 8.989, 8.722], [5.655, 7.423, 9.11], [4.276, 5.42, 14.401], [8.933, 2.122, 16.505], [1.815, 4.209, 24.49], [6.375, 6.394, 15.88], [1.806, 9.533, 19.128], [4.254, 0.7, 24.539], [6.513, 9.34, 19.871], [0.823, 4.435, 20.844], [1.85, 2.462, 22.533], [6.918, 4.751, 13.542], [1.814, 0.709, 24.486], [7.067, 7.703, 24.49], [8.415, 10.19, 19.913], [5.692, 4.203, 23.016], [0.444, 4.205, 23.014], [8.36, 5.952, 24.114], [2.122, 2.284, 18.322], [7.041, 1.776, 16.541], [0.194, 7.727, 20.716], [2.742, 5.669, 20.698], [6.713, 5.235, 18.452], [4.257, 4.202, 24.54], [5.692, 0.701, 23.017], [9.505, 0.704, 24.542], [0.718, 3.502, 16.263], [1.852, 9.453, 22.532], [3.266, 3.736, 20.423], [9.508, 4.204, 24.54], [9.803, 5.69, 17.85], [4.577, 9.681, 19.308], [9.823, 2.456, 22.724], [3.13, 1.041, 20.28], [8.647, 4.63, 20.463], [8.358, 9.451, 24.115], [9.828, 9.457, 22.726], [4.575, 2.451, 22.726], [0.247, 1.827, 17.308], [5.989, 4.13, 20.889], [7.102, 5.954, 22.531], [9.826, 5.954, 22.721], [5.394, 0.183, 12.562], [8.002, 6.553, 17.444], [6.077, 7.691, 20.907], [5.326, 8.169, 16.347], [8.357, 2.454, 24.117], [4.577, 9.45, 22.724], [7.103, 9.448, 22.533], [7.066, 4.206, 24.487], [1.816, 7.702, 24.484], [3.089, 9.449, 20.66], [1.853, 5.95, 22.528], [10.108, 5.862, 19.746], [3.563, 4.632, 17.258], [4.577, 5.951, 22.724], [0.441, 0.707, 23.016], [6.192, 0.689, 20.848], [0.441, 0.629, 20.926], [6.483, 8.179, 17.989], [10.335, 9.551, 19.801], [1.627, 2.437, 20.277], [9.508, 7.702, 24.536], [8.932, 8.103, 16.545], [0.444, 7.703, 23.012], [5.695, 7.701, 23.017], [3.108, 5.951, 24.112], [3.107, 2.453, 24.115], [4.257, 7.701, 24.54], [6.979, 5.86, 20.355], [3.108, 9.45, 24.114], [7.1, 2.452, 22.534], [7.064, 0.702, 24.487], [3.357, 0.617, 18.136], [4.868, 1.708, 17.435], [3.61, 8.885, 11.691], [3.659, 7.039, 12.894], [1.798, 0.5, 16.64], [6.487, 2.766, 12.638], [4.323, 5.852, 19.342], [3.233, 7.578, 21.04], [7.091, 2.402, 18.525], [1.038, 2.84, 12.446], [8.123, 2.101, 20.386], [5.015, 3.571, 18.868], [2.124, 8.921, 16.068], [0.004, 4.876, 15.04], [7.501, 10.351, 16.792], [3.701, 3.659, 15.074], [0.724, 1.429, 13.878], [9.644, 10.199, 15.129], [5.75, 7.21, 11.849], [9.896, 3.769, 13.341], [3.613, 7.298, 17.212], [6.055, 9.063, 14.718], [10.003, 10.2, 17.761], [3.575, 8.054, 14.822], [3.946, 9.741, 16.663]]}, "structure_after_r2SCAN": {"cell_angstrom": [10.5, 10.5, 30.0], "elements": "O O O Si O Si Si Si O O O O O O Si O Si Si O O O O O O Si O Si O O Si Si Si O Si O O O Si Si O O O O O O O O Si O O O Si O Si O O O O O O Si O Si O Si O Si O Si O Si O O O O O O O Hf O O O O O O Hf Hf Hf O Hf O Hf O O Hf O O O O O O O O O O Hf O O Hf O O O O Hf O Hf Hf O O O O Hf O Hf O O Hf O O O Hf Hf O O Hf Hf Hf Hf O Hf Hf O O Hf O O Th O Th O O O Po Th Th Po Po O Po O O O O O O O O O", "tags": "101000111111111001111000110001010101111100111011101011100000001001110000112112112122122211111222121211211222112211112222212112211111212222212221111111111111111111111111", "positions_angstrom": [[2.245, 5.809, 18.598], [4.009, 0.845, 6.054], [4.605, 2.739, 13.103], [4.506, 9.771, 6.169], [3.148, 3.468, 6.522], [2.521, 4.906, 7.118], [3.4, 4.842, 10.023], [9.164, 2.033, 10.077], [10.711, 2.196, 18.904], [2.185, 5.568, 10.797], [10.354, 10.016, 12.232], [1.169, 6.707, 12.764], [8.978, 6.916, 19.128], [10.012, 5.579, 10.828], [8.898, 9.898, 11.541], [4.399, 2.02, 8.414], [7.486, 9.611, 6.361], [4.351, 2.088, 10.026], [2.23, 4.261, 13.706], [3.729, 0.78, 10.752], [7.432, 5.765, 10.112], [7.993, 0.663, 6.219], [10.472, 0.589, 6.604], [8.596, 8.468, 5.946], [3.659, 5.829, 17.742], [0.192, 2.232, 10.516], [9.773, 7.464, 6.502], [3.448, 8.718, 5.458], [9.188, 4.302, 8.632], [4.617, 9.997, 11.262], [3.411, 1.947, 7.117], [8.755, 4.865, 10.096], [0.634, 7.739, 5.613], [9.4, 9.585, 16.331], [2.069, 1.305, 7.775], [1.825, 9.393, 13.905], [8.731, 5.015, 15.434], [0.836, 6.458, 11.239], [7.167, 4.897, 14.846], [8.441, 0.888, 11.009], [2.666, 6.396, 6.41], [0.243, 10.16, 9.0], [8.993, 8.841, 10.314], [3.253, 3.278, 10.367], [6.568, 3.47, 15.429], [9.349, 5.873, 6.43], [5.766, 9.821, 10.097], [0.534, 10.313, 13.671], [0.883, 7.784, 10.298], [8.902, 1.745, 8.498], [5.8, 2.46, 10.56], [9.834, 4.478, 7.143], [4.79, 5.411, 10.604], [6.692, 10.029, 13.586], [8.401, 3.382, 10.727], [1.863, 9.152, 7.298], [10.144, 7.732, 8.079], [6.03, 9.548, 5.588], [9.42, 3.087, 6.338], [0.948, 4.583, 7.292], [9.185, 1.55, 6.898], [3.348, 5.159, 8.475], [6.028, 6.534, 10.444], [7.209, 9.273, 7.924], [2.166, 7.961, 6.184], [7.848, 9.431, 12.625], [10.331, 8.628, 9.418], [7.14, 0.987, 14.213], [1.078, 0.036, 7.66], [4.611, 9.432, 7.767], [5.838, 8.989, 8.722], [5.655, 7.423, 9.11], [4.595, 5.31, 14.234], [9.394, 2.058, 16.225], [2.364, 4.024, 24.189], [6.694, 6.251, 15.658], [2.314, 9.358, 18.787], [4.803, 0.515, 24.239], [7.025, 9.192, 19.599], [1.344, 4.266, 20.538], [2.399, 2.277, 22.233], [7.19, 4.718, 13.251], [2.363, 0.524, 24.186], [7.616, 7.518, 24.19], [8.932, 10.008, 19.586], [6.24, 4.018, 22.716], [0.992, 4.02, 22.714], [8.909, 5.767, 23.814], [2.623, 2.177, 18.051], [7.495, 1.67, 16.298], [0.727, 7.534, 20.389], [3.227, 5.499, 20.399], [7.177, 5.126, 18.19], [4.806, 4.017, 24.24], [6.24, 0.516, 22.717], [10.053, 0.52, 24.242], [1.206, 3.426, 15.998], [2.401, 9.268, 22.232], [3.814, 3.59, 20.17], [10.056, 4.019, 24.24], [10.269, 5.521, 17.4], [5.087, 9.509, 19.034], [10.372, 2.272, 22.424], [3.626, 0.867, 19.974], [9.218, 4.456, 20.116], [8.907, 9.267, 23.815], [10.377, 9.272, 22.426], [5.124, 2.267, 22.426], [0.711, 1.736, 17.013], [6.542, 3.977, 20.579], [7.65, 5.769, 22.231], [10.375, 5.769, 22.42], [5.466, -0.023, 12.588], [8.402, 6.442, 17.128], [6.643, 7.509, 20.599], [5.637, 7.981, 16.198], [8.906, 2.269, 23.817], [5.125, 9.266, 22.424], [7.652, 9.263, 22.233], [7.615, 4.021, 24.187], [2.365, 7.518, 24.183], [3.582, 9.25, 20.348], [2.401, 5.766, 22.228], [10.65, 5.672, 19.332], [3.985, 4.472, 16.945], [5.126, 5.766, 22.424], [0.989, 0.522, 22.716], [6.726, 0.527, 20.553], [0.968, 0.443, 20.613], [6.94, 8.011, 17.716], [10.846, 9.374, 19.504], [2.141, 2.281, 19.992], [10.057, 7.517, 24.236], [9.371, 7.986, 16.261], [0.992, 7.518, 22.712], [6.244, 7.516, 22.717], [3.656, 5.766, 23.812], [3.655, 2.268, 23.815], [4.805, 7.516, 24.24], [7.577, 5.692, 20.087], [3.657, 9.265, 23.814], [7.649, 2.267, 22.234], [7.612, 0.517, 24.187], [3.837, 0.494, 17.866], [5.356, 1.572, 17.178], [3.662, 8.755, 11.508], [3.763, 6.889, 12.74], [2.269, 0.46, 16.318], [6.689, 2.663, 12.556], [4.729, 5.73, 18.978], [3.765, 7.396, 20.75], [7.562, 2.331, 18.261], [1.229, 2.864, 12.311], [8.628, 1.951, 20.09], [5.499, 3.476, 18.567], [2.475, 8.903, 15.809], [0.31, 4.869, 14.97], [7.974, 10.271, 16.662], [3.881, 3.574, 14.818], [1.04, 1.37, 13.646], [9.996, 10.135, 14.896], [5.894, 7.237, 11.855], [10.158, 3.739, 13.288], [3.858, 7.14, 16.903], [6.417, 8.946, 14.687], [10.525, 10.05, 17.462], [3.877, 7.999, 14.57], [4.32, 9.591, 16.447]]}, "run_times": ["melt and quench of 2 cells with the learned potential PET-MAD, 64 runs (168 atoms): 4,283 to 6,099 s each on 4 vCPUs (AMD EPYC).", "r²SCAN relaxation, 128 runs (168 atoms): 510 to 3,477 s each on 16 vCPUs (AMD EPYC, Intel Xeon).", "HSE06 single point, 4 runs (168 atoms): 760 to 1,526 s each on 16 vCPUs (AMD EPYC, Intel Xeon)."]}